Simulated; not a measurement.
{"formula": "Pb3BiV3O12", "space_group": "Cc", "property": "the gap, split-off energies, and Rashba and valley splittings of an insulator", "method": {"name": "a study of the band edges with spin–orbit coupling, starting from the crystal as relaxed in r²SCAN", "program": "dft", "settings": {"functional": "r2SCAN"}, "run_in": "r²SCAN with spin–orbit coupling", "as_run": ["The DFT code calculated the crystal again in r²SCAN with spin–orbit coupling, self-consistently and with no atom moved."], "in_general": "The DFT code finds the band edges self-consistently with spin–orbit coupling, on the ground state's structure. A Rashba or other linear coefficient is half the slope at which the spins' branches part, from where time reversal joins them. In r²SCAN, split-off energies lie typically 5% under the measurements in Carrier and Wei (arXiv:cond-mat/0403409). One giant Rashba splitting matches Sakano's photoemission (arXiv:1205.3005). The gaps are too narrow. The DFT code gives the levels and spins. Our own scripts take their differences and slopes, and take the crystal field out of a split-off energy by Hopfield's model.", "caveats": ["The real crystal is cubic, with Pb and Bi mixed on one site. This is an ordered model of it."]}, "notes": ["The DFT code calculated the crystal again in r²SCAN with spin–orbit coupling, self-consistently and with no atom moved."], "structure": {"cell": {"a": 10.793, "b": 15.259, "c": 9.339, "beta": 125.29}, "sites": [["Pb", "4a", 0, -0.0011, 0], ["Pb", "4a", 0.0828, 0.4217, 0.3463], ["Pb", "4a", 0.0958, 0.2506, 0.6848], ["Bi", "4a", 0.3375, 0.1646, 0.3456], ["V", "4a", 0.2526, 0.3719, 0.0987], ["V", "4a", 0.3135, 0.0628, 0.9693], ["V", "4a", 0.4429, 0.3104, 0.7148], ["O", "4a", 0.0514, 0.1165, 0.1912], ["O", "4a", 0.068, 0.3469, 0.9228], ["O", "4a", 0.1491, 0.0799, 0.7709], ["O", "4a", 0.2529, 0.3288, 0.5703], ["O", "4a", 0.2594, 0.4041, 0.2769], ["O", "4a", 0.2826, 0.0776, 0.1304], ["O", "4a", 0.3141, 0.4564, 0.037], ["O", "4a", 0.3626, 0.2798, 0.1536], ["O", "4a", 0.3806, 0.0427, 0.4876], ["O", "4a", 0.4449, 0.1335, 0.9941], ["O", "4a", 0.4794, 0.2067, 0.6742], ["O", "4a", 0.4879, 0.3211, 0.9214]], "relaxed_in": "r²SCAN", "starting_structure": "a calculated one from the Materials Project"}, "values": {"band_gap_with_spin–orbit_coupling_in_r²SCAN_in_eV": 2.64, "split-off_energy_of_the_valence_edge_in_r²SCAN_in_eV": null, "spin_splitting_at_the_valence_edge_in_r²SCAN_in_meV": 0, "linear_coefficient_of_the_valence_edge's_spin_splitting_in_r²SCAN_in_eV_Å": null, "share_of_Rashba's_pattern_in_the_valence_edge's_spins_in_r²SCAN_in_%": null, "share_of_the_valence_edge's_spins_on_one_axis_in_r²SCAN_in_%": null, "overall_share_of_the_valence_edge's_spins_on_one_axis_in_r²SCAN_in_%": null, "split-off_energy_of_the_conduction_edge_in_r²SCAN_in_eV": null, "spin_splitting_at_the_conduction_edge_in_r²SCAN_in_meV": 82, "linear_coefficient_of_the_conduction_edge's_spin_splitting_in_r²SCAN_in_eV_Å": null, "share_of_Rashba's_pattern_in_the_conduction_edge's_spins_in_r²SCAN_in_%": null, "share_of_the_conduction_edge's_spins_on_one_axis_in_r²SCAN_in_%": null, "overall_share_of_the_conduction_edge's_spins_on_one_axis_in_r²SCAN_in_%": null, "valley_splitting_of_the_valence_edge_in_r²SCAN_in_meV": 0}, "notes_on_the_results": {"notes": ["Band gap with the coupling: 2.64 eV, indirect, from the zone-boundary point k = (1, 0, −0.5) to a point near k = (0.33, 1, −0.08), against 2.87 eV without it. Here k is in the reciprocal axes of the conventional cell.", "Without the coupling, neither edge is a threefold level that lies clear of the other bands, so no split-off energy is given.", "Spins at the valence edge: the band's two branches lie within 1 meV of each other. At the zone-boundary point k = (1, 0, −0.5) the level is fourfold, or nearly, so no one linear coefficient describes it. In the directions that were tried, a step of 0.004 Å⁻¹ parts the two levels nearest the gap as an α of up to 0.11 eV Å would, which doesn't count.", "Spins at the conduction edge: the band's two branches lie 82 meV apart, with their spins along [0 1 0]. The edge is a valley away from the k-points at which time reversal makes them meet, so it has no linear coefficient. Of such points the band comes nearest to the edge at the zone-boundary point k = (0, 0, 0.5), 25 meV higher, near which its branches part by 2αk, with α of 0.21 eV Å along [0 0 1], 0.07 along [3 0 2], and next to nothing at right angles to both."]}, "run_times": {"this_calculation": ["r²SCAN+SOC single point with band energies (38 atoms, 3×3×3 k-mesh, with a search for the band edges over many further k-points): 2.4 min on 16 vCPUs (AMD EPYC)."]}}